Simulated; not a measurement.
{"formula": "Ir2MnGa", "space_group": "Fm-3m", "property": "surface energy and work function", "of": {"face": "(1 1 1)", "termination": "half a plane of Ga, with Ir at 0.86 Å beneath it as cut"}, "method": {"name": "r²SCAN on a slab", "program": "dft", "known_error": "In our r²SCAN tests on four faces of Fe and Ni, work functions were 0.25 to 1.0 eV too low, and Fe's mean surface energy matched measurement; other magnets' are untested."}, "notes": ["Those differ slightly, which adds to the error of any difference between the runs, and can by itself fail a check.", "The slab was started in the crystal's magnetic order, and no other was tried at the face.", "The surface stress is rough: in our test on one face of a metal, it went from 0.8 to 1.9 N/m with the mesh and the thickness.", "The moments are sizes, for each element's outermost atoms, however deep those lie. Each is within a sphere whose radius is about 0.4 of its atom's shortest bond, so a change in that bond at the face changes the value by that alone.", "The cut leaves half of one plane on each side, and a face that ends in a whole plane can have very different values.", "The cut breaks 25.3 Ir–Ga (2.62 to 2.64 Å), 18.9 Ir–Ir (3.01 Å), 18.9 Mn–Ga (3.03 Å) and 12.6 Ir–Mn (2.61 Å) bonds per nm², for the two new faces together.", "The slab is bare and stoichiometric. A learned potential (PET-OMat) chose its cut and starting positions, from which r²SCAN relaxed it. A reconstruction may have been missed, and no other thickness was tried.", "The values leave out spin–orbit coupling.", "The remaining notes are on the crystal's structure and ground state.", "r²SCAN can give a metal moments that are too large, or that the real one lacks, and can choose the wrong order."], "caution": "The crystal's structure or ground state is in some doubt; see the notes after the results.", "values": {"surface_energy_J_per_m2": 2.48, "work_function_eV": 4.87, "tensile_surface_stress_averaged_over_directions_N_per_m": 1.5, "outer_atoms_move_out_from_slab_middle_A": {"Ga": -0.19}, "moment_within_spheres_of_topmost_atoms_μB": {"Mn": 3.62}, "their_moment_within_spheres_in_the_crystal_μB": {"Mn": 3.78}}, "structure": {"cell": {"a": 6.053}, "sites": [["Ir", "8c", 0.25, 0.25, 0.25], ["Mn", "4a", 0, 0, 0], ["Ga", "4b", 0.5, 0.5, 0.5]], "relaxed_in": "r²SCAN", "starting_structure": "a calculated one from the Materials Cloud three-dimensional crystals database, as copied in the data set Massive Atomic Diversity", "slab": {"atoms": 32, "thickness_A": 14.0, "surface_cell": {"a": 4.28, "b": 7.41, "gamma": 90.0}}}, "ground_state": {"method": "r²SCAN", "program": "dft", "energy_above_hull_meV_per_atom": 0, "magnetic_order": "antiferromagnetic"}, "notes_on_the_results": {"notes": ["Another cut of this face gives 2.48 J/m², as the mean of its two sides.", "The remaining notes are on the crystal's structure and ground state.", "In its magnetic order, a distortion shifts atoms by up to 0.01 Å, which is averaged out in the structure that is given."]}, "run_times": {"this_property": ["The learned potential PET-OMat, first guess at the structure, which DFT may not use (8 atoms): 9 s on 4 vCPUs (AMD EPYC).", "The learned potential PET-OMat, screening and relaxations of candidate slabs, 3 runs (at most 96 atoms): from 22 s (1 face) to 1.8 min (8 faces) on 16 vCPUs, summing to 2.5 min.", "r²SCAN relaxation in a fixed cell, 5 runs (spin-polarised, cell with vacuum, 5 steps): from 30 s (16 atoms, 81 k-points) to 2.6 min (32 atoms, 45 k-points) on 16 vCPUs (AMD EPYC), summing to 8.9 min.", "r²SCAN single point, 7 runs (spin-polarised): from 19 s (8 atoms, 1,690 k-points) to 3.3 min (32 atoms, 104 k-points, cell with vacuum) on 16 vCPUs (AMD EPYC), summing to 11 min.", "r²SCAN single point, 2 runs (spin-polarised, cell with vacuum): 69 s (16 atoms, 169 k-points) and 8.3 min (32 atoms, 91 k-points) on 16 vCPUs (AMD EPYC).", "Together these used 8.5 vCPU-hours.", "These runs were for 5 cuts of its faces together."]}}